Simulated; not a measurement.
{"formula": "AcGaNpO6", "space_group": "P312", "property": "refractive index and optical absorption", "method": {"name": "r²SCAN by independent particles, moved to HSE06's gap, without excitons, local fields, phonons or spin–orbit coupling", "program": "dft", "known_error": "We have no test on magnets, and in our tests on 54 other crystals with direct gaps over 1.2 eV, it missed the refractive index measured below the gap by 3% on average."}, "notes": ["In a magnet one shift for all transitions is crude, and those within an ion's own shell, which colour many such crystals, are missing. With Np, spin–orbit coupling could lower the edge by anything from almost nothing to about 1.2 eV, and no value from this spectrum is corrected for that. If p, d or f levels of Np form a band edge, spin–orbit coupling mixes them, which can brighten a weak or forbidden transition, though not one that parity forbids, and can shrink the spread between polarisations. r²SCAN misplaces the f levels of Np, so the transitions from or to them are unreliable.", "Spin–orbit coupling, which is left out, splits a partly filled f shell, and may change the gap and this spectrum markedly.", "The onsets share the error of HSE06's gap. We have no test on such magnets, and in our tests on four magnetic dioxides of actinides HSE06 missed the measured gap by 0.3 eV on average.", "Coordinates of k are in the reciprocal axes of the conventional cell.", "The remaining notes are on the crystal's structure and ground state.", "A partly filled 5f shell has several states in r²SCAN, and a calculation can end in one that is up to 0.1 eV per atom above the lowest, with another gap and another ranking of the magnetic orders.", "The ground state's moments on neptunium are the spins alone, without the orbital moments that spin–orbit coupling brings. The real moments on neptunium, and their order, may be quite different, or they may vanish.", "r²SCAN puts the filled 5f levels of neptunium too high and the empty ones too low, so the real gap may be much wider than r²SCAN's, as it was by 1.5 to 2 eV in our tests of three dioxides.", "With spin–orbit coupling a gap in r²SCAN is usually too narrow, so it needn't be nearer the real one than the gap without.", "r²SCAN can choose the wrong magnetic order, or give one to a crystal that really has none."], "caution": "The crystal's structure or ground state is in some doubt; see the notes after the results.", "values": {"refractive_index_at_long_wavelengths": 2.01, "electronic_permittivity": 4.04, "refractive_index_at_589_nm": 2.06, "refractive_index_at_589_nm_by_polarisation": {"across c": 2.09, "along c": 2.01}, "birefringence_at_long_wavelengths": 0.069, "birefringence_at_589_nm": 0.077, "abbe_number": 28, "onset_of_direct_absorption_at_1_per_μm_eV": 3.86, "onset_above_band_gap_eV": 0.26, "onset_of_direct_absorption_at_10_per_μm_eV": 4.59, "direct_absorption_at_589_nm_per_μm": 0, "efficiency_of_an_ideal_solar_cell_0.5_μm_thick_by_direct_absorption_percent": 0.4}, "structure": {"cell": {"a": 5.332, "c": 5.468}, "sites": [["Ga", "1a", 0, 0, 0], ["Ac", "1d", "1/3", "2/3", 0.5], ["Np", "1e", "2/3", "1/3", 0], ["O", "6l", 0.3244, 0.03, 0.2068]], "relaxed_in": "r²SCAN", "starting_structure": "a calculated one from the Alexandria database"}, "ground_state": {"method": "r²SCAN", "program": "dft", "energy_above_hull_meV_per_atom": 4, "magnetic_order": "ferromagnetic", "kind_of_order_is_decided_in_this_method": false}, "notes_on_the_results": {"notes": ["Every transition is moved up by 1.64 eV, which makes the least direct gap 3.67 eV, as in HSE06. The band gap in HSE06 is 3.60 eV, and without phonons nothing is absorbed between the two.", "The transition across r²SCAN's least direct gap, at a point near k = (0.12, 0.12, 0), is weak: its Kane energy 2|p|²/m is 0.02 eV, as a mean over polarisations (0.00 across c and 0.05 along c). No transition at that point up to 3.0 eV higher has a mean Kane energy of 1 eV.", "Some polarisation reaches 1 per μm at 3.67 eV, and at 3.89 eV all of them do, a spread of 0.21 eV. By axis, it is first reached at 3.89 eV across c and 3.67 eV along c. In between, the strongest absorption falls back to 0.85 per μm, at 3.82 eV.", "Up to 11 eV, the mean ε₂, smoothed by 0.1 eV, has peaks of 3.3 at 5.3 eV, 4.0 at 7.2 eV and 3.3 at 9.6 eV.", "The remaining notes are on the crystal's structure and ground state.", "The magnetic order is undecided, since the lowest states are too close to rank with confidence.", "The gap depends on the order: in r²SCAN and on the same k-points, another state, with opposed spins and no net moment, has a gap that is 0.05 eV wider."]}, "run_times": {"this_property": ["HSE06 single point with band energies, 2 runs (9 atoms, 4×4×4 k-mesh, bands at 2 k-points, spin-polarised): 1.7 to 2.0 min each on 16 vCPUs (Intel Xeon).", "PBEsol+U single point, 2 runs (9 atoms, 3×3×3 k-mesh, spin-polarised): 7 to 10 s each on 4 vCPUs (Intel Xeon).", "PBEsol+U search for the lowest filling of the orbitals (9 atoms, 3×3×3 k-mesh, spin-polarised, light settings): 58 s on 4 vCPUs (Intel Xeon).", "r²SCAN single point with independent-particle optics, 2 runs (9 atoms, 392 k-points, spin-polarised): 91 s (1 k-point for the optics, 38 empty bands) and 13 min (53 empty bands, k·p interpolation between the k-points) on 4 vCPUs (Intel Xeon).", "Together these used 2.1 vCPU-hours."]}}